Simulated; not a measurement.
{"material": "amorphous Zr₀.₈Ca₀.₂O₁.₈ on 4H-SiC", "family": "amorphous insulators on GaN and silicon carbide", "design": {"channel": "4H-SiC", "host": "Zr", "guest": "Ca", "share": 0.2, "nitrogen": 0}, "what": "one cell of amorphous Zr₀.₈Ca₀.₂O₁.₈", "formula": "Ca7Zr28O63", "method": "Quenched from the melt with the learned potential PET-MAD, which also gave the vibrations, and relaxed with its cell in r²SCAN (our DFT code). The gap with vibrations is from one snapshot, so its difference from the gap at rest is noisy. A gap is at Γ. It passes over one filled level for every 20 anions, and up to as many empty ones that are spread over fewer than ten atoms. The optical permittivity is from r²SCAN in VASP.", "check_against_measurements": {"summary": "Barriers for holes were compared with 18 photoemission values from three groups, mostly of simple oxides on GaN. A change of insulator within one group's values was 0.63 eV off, against 1.03 eV for predicting no change, but among the metal oxides alone it was hardly better than predicting no change. Barriers for electrons failed the same check (1.6 eV off, no better than no change), and oxynitrides, the interface's own dipole and the other properties are unchecked.", "properties": {"barrier for holes": {"bar": "missed, with an error in a change of 0.63 eV, where 0.5 was allowed and predicting no change gives 1.03", "least_change_taken_as_resolved": "0.65 eV"}}, "failed": {"barrier for electrons": "an error in a change of 1.63 eV, against a bar of 0.50 and 1.60 for predicting no change"}}, "known_limit": "Against 12 measured cases on GaN and SiC, ten of this method's conduction edges were within about 0.8 eV, as often high as low. MgO's was about 3 eV too low, and that of an oxide of Al and Ti 1.5 eV too high. So a change in the barrier for electrons between insulators was no better than predicting none.", "caveats": ["By our own rule, a cell is partly crystallised if its cations' strongest Bragg peak is over half a perfect crystal's. Glassy ones have 0.15 to 0.4 of it, and some lie between.", "The hybrid's gaps of these glasses can miss those of real films by about 2 eV either way. Silica's is 9.9 eV against a measured 8.9 (Afanas'ev and Stesmans, 2000), and MgO's barriers on GaN are 2.3 eV for holes and 0.1 for electrons, against a measured 1.2 and 2.8 (Supardan and colleagues, 2019)."], "quench_ps": 13.8, "partly_crystallised": false, "density_g_cm3": 4.601, "optical_permittivity_zz": 3.973, "gap_ev": {"r2scan": 4.258, "hse06": 5.324, "dielectric_dependent_pbe0": 6.106, "dielectric_dependent_pbe0_with_vibrations": 5.834}, "cations": {"Ca": {"anions_around": 5.571, "median_bond_angstrom": 2.344}, "Zr": {"anions_around": 6.357, "median_bond_angstrom": 2.12}}, "largest_force_left_ev_angstrom": 0.027, "structure_from_learned_potential": {"lattice_angstrom": [[11.164, 0.0, 0.0], [0.0, 11.164, 0.0], [0.0, 0.0, 11.164]], "sites_fractional": [["O", 0.6184, 0.4817, 0.6658], ["O", 0.7088, 0.2569, 0.6852], ["O", 0.9772, 0.712, 0.5322], ["O", 0.5209, 0.0773, 0.8319], ["Ca", 0.4293, 0.2183, 0.9436], ["Zr", 0.1525, 0.6292, 0.6086], ["O", 0.088, 0.3816, 0.0448], ["Zr", 0.446, 0.9328, 0.7569], ["Zr", 0.036, 0.2328, 0.1437], ["O", 0.6171, 0.0974, 0.1045], ["O", 0.5238, 0.7852, 0.828], ["Zr", 0.6063, 0.3476, 0.5404], ["O", 0.841, 0.3466, 0.9513], ["O", 0.4821, 0.2925, 0.1404], ["O", 0.3491, 0.4764, 0.2722], ["Ca", 0.6994, 0.6473, 0.0656], ["O", 0.8312, 0.5933, 0.3378], ["O", 0.6982, 0.2538, 0.2551], ["Zr", 0.5449, 0.1649, 0.2655], ["Zr", 0.2465, 0.3565, 0.6618], ["O", 0.756, 0.0372, 0.3411], ["O", 0.0183, 0.1713, 0.9596], ["Zr", 0.9293, 0.0191, 0.9305], ["O", 0.7853, 0.3353, 0.4568], ["Zr", 0.1783, 0.829, 0.8638], ["Zr", 0.9968, 0.7727, 0.1093], ["Zr", 0.0116, 0.3426, 0.8773], ["O", 0.7961, 0.8683, 0.5327], ["Ca", 0.9486, 0.3525, 0.5827], ["O", 0.138, 0.3388, 0.2743], ["O", 0.0346, 0.1121, 0.2945], ["O", 0.2311, 0.704, 0.4652], ["O", 0.2948, 0.6761, 0.9352], ["Ca", 0.4072, 0.5128, 0.849], ["Zr", 0.2913, 0.3144, 0.1977], ["Zr", 0.4397, 0.7754, 0.9987], ["Zr", 0.1723, 0.5519, 0.0201], ["O", 0.3757, 0.0144, 0.6066], ["Zr", 0.7229, 0.9622, 0.1667], ["O", 0.0987, 0.9316, 0.5542], ["O", 0.5843, 0.4228, 0.3823], ["Zr", 0.6383, 0.9521, 0.4651], ["Zr", 0.7502, 0.4402, 0.3015], ["Zr", 0.5093, 0.7929, 0.2762], ["Zr", 0.8569, 0.1854, 0.3432], ["O", 0.8478, 0.8926, 0.0495], ["O", 0.1113, 0.4709, 0.5385], ["O", 0.2607, 0.0023, 0.3949], ["O", 0.2182, 0.1704, 0.1127], ["O", 0.506, 0.6036, 0.0129], ["O", 0.6958, 0.8238, 0.3227], ["O", 0.0923, 0.9162, 0.0399], ["O", 0.074, 0.7102, 0.9514], ["O", 0.5706, 0.1476, 0.465], ["O", 0.3396, 0.9174, 0.9155], ["Zr", 0.6916, 0.0944, 0.7618], ["Ca", 0.1651, 0.5332, 0.3386], ["O", 0.3266, 0.4458, 0.044], ["O", 0.5621, 0.6284, 0.2459], ["Zr", 0.4892, 0.4876, 0.1572], ["O", 0.8939, 0.4542, 0.7547], ["O", 0.0847, 0.5106, 0.8623], ["O", 0.9407, 0.1588, 0.5057], ["O", 0.0501, 0.9437, 0.8078], ["O", 0.8908, 0.6416, 0.0355], ["O", 0.2877, 0.821, 0.6969], ["O", 0.0695, 0.7255, 0.7374], ["O", 0.5366, 0.984, 0.2913], ["O", 0.7667, 0.1176, 0.9234], ["O", 0.4231, 0.3093, 0.5764], ["O", 0.9037, 0.3363, 0.2403], ["O", 0.3296, 0.3264, 0.8103], ["O", 0.8591, 0.1287, 0.1382], ["O", 0.2867, 0.5343, 0.6855], ["O", 0.3734, 0.2015, 0.3213], ["O", 0.1167, 0.6362, 0.1686], ["Zr", 0.9493, 0.8623, 0.6614], ["Zr", 0.7188, 0.4116, 0.8118], ["O", 0.848, 0.0016, 0.7498], ["O", 0.209, 0.2118, 0.532], ["O", 0.7284, 0.5813, 0.8688], ["O", 0.679, 0.4459, 0.1315], ["Zr", 0.0981, 0.0867, 0.4633], ["O", 0.6108, 0.958, 0.6513], ["Zr", 0.3791, 0.1543, 0.4954], ["Zr", 0.2892, 0.8674, 0.5163], ["Zr", 0.9257, 0.6229, 0.8563], ["Ca", 0.2277, 0.9801, 0.1807], ["O", 0.6061, 0.3203, 0.9213], ["O", 0.5983, 0.8325, 0.0999], ["O", 0.366, 0.8153, 0.1662], ["O", 0.4776, 0.8344, 0.4598], ["Ca", 0.6638, 0.6985, 0.7146], ["O", 0.0854, 0.2917, 0.724], ["O", 0.8453, 0.7554, 0.7654], ["Zr", 0.7235, 0.256, 0.0608], ["Zr", 0.8662, 0.756, 0.3982], ["O", 0.9671, 0.8323, 0.2783]]}, "structure_after_r2scan": {"lattice_angstrom": [[11.196, 0.323, -0.001], [0.323, 11.141, -0.202], [-0.001, -0.202, 11.131]], "sites_fractional": [["O", 0.5993, 0.4786, 0.6778], ["O", 0.6925, 0.2493, 0.6929], ["O", 0.0021, 0.7231, 0.5115], ["O", 0.5158, 0.0771, 0.8426], ["Ca", 0.4146, 0.2304, 0.9477], ["Zr", 0.1716, 0.6362, 0.6062], ["O", 0.0726, 0.3968, 0.0394], ["Zr", 0.4418, 0.9341, 0.7655], ["Zr", 0.0414, 0.2542, 0.143], ["O", 0.6419, 0.0827, 0.1131], ["O", 0.5248, 0.7847, 0.8328], ["Zr", 0.5946, 0.3411, 0.5497], ["O", 0.8352, 0.3489, 0.949], ["O", 0.4935, 0.2854, 0.1434], ["O", 0.352, 0.4796, 0.2707], ["Ca", 0.703, 0.625, 0.0615], ["O", 0.8087, 0.5805, 0.4045], ["O", 0.7027, 0.2559, 0.258], ["Zr", 0.562, 0.1534, 0.2685], ["Zr", 0.2411, 0.3601, 0.6578], ["O", 0.7513, 0.0384, 0.3336], ["O", 0.0266, 0.1785, 0.951], ["Zr", 0.9276, 0.0338, 0.9315], ["O", 0.7688, 0.3301, 0.4702], ["Zr", 0.1795, 0.8282, 0.8679], ["Zr", 0.996, 0.7783, 0.0976], ["Zr", 0.0084, 0.3414, 0.867], ["O", 0.8086, 0.8827, 0.5277], ["Ca", 0.9511, 0.3709, 0.5621], ["O", 0.1429, 0.355, 0.2702], ["O", 0.0466, 0.1135, 0.2884], ["O", 0.2493, 0.7057, 0.4622], ["O", 0.2969, 0.6745, 0.9349], ["Ca", 0.4223, 0.5019, 0.8389], ["Zr", 0.3022, 0.3134, 0.2088], ["Zr", 0.4401, 0.769, 0.9996], ["Zr", 0.1732, 0.5479, 0.0089], ["O", 0.3689, 0.0192, 0.6168], ["Zr", 0.7265, 0.9285, 0.1771], ["O", 0.1025, 0.9389, 0.5552], ["O", 0.5676, 0.4145, 0.3922], ["Zr", 0.6391, 0.9507, 0.4685], ["Zr", 0.7322, 0.4407, 0.3241], ["Zr", 0.5071, 0.7856, 0.2843], ["Zr", 0.8617, 0.1846, 0.3351], ["O", 0.8525, 0.9116, 0.0403], ["O", 0.1205, 0.4798, 0.539], ["O", 0.2665, 0.002, 0.3963], ["O", 0.225, 0.1846, 0.1057], ["O", 0.5065, 0.5952, 0.0141], ["O", 0.6864, 0.8119, 0.3411], ["O", 0.1021, 0.9118, 0.0441], ["O", 0.0719, 0.7076, 0.9406], ["O", 0.57, 0.1391, 0.4708], ["O", 0.337, 0.9168, 0.9232], ["Zr", 0.6824, 0.0887, 0.7649], ["Ca", 0.1685, 0.549, 0.3345], ["O", 0.327, 0.4368, 0.0443], ["O", 0.5653, 0.6159, 0.2549], ["Zr", 0.4904, 0.4816, 0.1535], ["O", 0.8891, 0.4478, 0.7485], ["O", 0.0872, 0.5051, 0.8476], ["O", 0.9416, 0.1663, 0.4998], ["O", 0.0496, 0.9458, 0.8104], ["O", 0.8868, 0.6555, 0.0207], ["O", 0.2905, 0.8205, 0.6996], ["O", 0.0746, 0.7293, 0.7313], ["O", 0.5379, 0.9753, 0.2916], ["O", 0.7624, 0.1301, 0.9207], ["O", 0.415, 0.3015, 0.5781], ["O", 0.9083, 0.3471, 0.2754], ["O", 0.319, 0.3306, 0.81], ["O", 0.88, 0.1625, 0.1287], ["O", 0.2989, 0.5339, 0.6826], ["O", 0.3828, 0.1882, 0.3159], ["O", 0.1152, 0.6409, 0.1606], ["Zr", 0.9561, 0.8663, 0.6588], ["Zr", 0.716, 0.4076, 0.8146], ["O", 0.8442, 0.997, 0.7546], ["O", 0.2094, 0.2187, 0.5194], ["O", 0.7292, 0.5835, 0.8614], ["O", 0.6838, 0.4401, 0.1406], ["Zr", 0.1006, 0.0916, 0.462], ["O", 0.6071, 0.9484, 0.656], ["Zr", 0.3783, 0.1448, 0.4918], ["Zr", 0.2911, 0.8703, 0.521], ["Zr", 0.924, 0.6224, 0.8416], ["Ca", 0.2377, 0.9929, 0.1748], ["O", 0.5939, 0.3392, 0.9255], ["O", 0.6046, 0.8118, 0.1079], ["O", 0.3699, 0.8162, 0.1683], ["O", 0.4765, 0.8382, 0.4653], ["Ca", 0.658, 0.6908, 0.7081], ["O", 0.082, 0.2911, 0.7096], ["O", 0.8469, 0.7421, 0.7328], ["Zr", 0.7198, 0.2574, 0.0629], ["Zr", 0.861, 0.7461, 0.4072], ["O", 0.8997, 0.8176, 0.2509]]}, "run_times": ["r²SCAN and HSE06 on the channel's crystal in our DFT code (8 atoms): 8 s on 16 vCPUs (Intel Xeon).", "melt, quench and vibrations of the glass with PET-MAD, 6 runs (98 atoms): 1,842 to 2,009 s each on 4 vCPUs (AMD EPYC).", "r²SCAN relaxation of the glass in our DFT code, 6 runs (98 atoms): 168 to 707 s each on 16 vCPUs (AMD EPYC, Intel Xeon).", "levels of the glass in our DFT code, once with HSE06 and twice with dielectric-dependent PBE0, 6 runs (98 atoms): 200 to 255 s each on 16 vCPUs (AMD EPYC).", "melt and quench of the insulator on the channel with PET-MAD, 10 runs (278 atoms): 494 to 1,716 s each on 16 vCPUs (AMD EPYC, Intel Xeon).", "r²SCAN relaxation of the stack in our DFT code, 10 runs (374 atoms): 199 to 509 s each on 16 vCPUs (Intel Xeon)."]}